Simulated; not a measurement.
{"formula": "Cs3Nb2AsSe11", "space_group": "Cc", "property": "the band gap in LAK, TASK, mTASK or HLE17, semilocal stand-ins for a hybrid", "method": {"name": "a meta-GGA made for gaps, starting from the crystal as relaxed in r²SCAN+rVV10", "program": "VASP 6.6.1", "settings": {"functional": "LAK"}, "run_in": "LAK", "in_general": "Each meta-GGA is self-consistent on the ground state's structure and magnetic order, without spin–orbit coupling. Against measured gaps, our mean signed errors for s–p semiconductors and for insulators over 4.5 eV were: TASK +0.1 and −0.5 eV, mTASK +0.4 and +0.5, LAK −0.2 and −2.4, HLE17 −0.3 and −1.7, and r²SCAN −0.6 and −2.5. All were low for oxides with empty d shells, and TASK averaged −0.7 in oxides and fluorides. VASP gives the levels, and our own scripts find the band edges. Any check in GPAW calls Libxc through a wrapper of our own for LAK and HLE17, and makes some of its PAW files afresh."}, "values": {"band_gap_in_LAK_in_eV": 1.58, "excess_of_the_least_direct_gap_over_the_band_gap_in_LAK_in_eV": 0.1}, "structure": {"cell": {"a": 15.275, "b": 13.748, "c": 10.223, "beta": 98.51}, "sites": [["Cs", "4a", 0, 0.0682, 0], ["Cs", "4a", 0.1064, 0.4217, 0.7595], ["Cs", "4a", 0.2501, 0.0761, 0.6695], ["Nb", "4a", 0.1967, 0.2325, 0.2742], ["Nb", "4a", 0.3784, 0.2998, 0.0877], ["As", "4a", 0.4628, 0.1658, 0.8279], ["Se", "4a", 0.0268, 0.1659, 0.6712], ["Se", "4a", 0.0874, 0.31, 0.0856], ["Se", "4a", 0.1132, 0.3379, 0.4324], ["Se", "4a", 0.1305, 0.0868, 0.3299], ["Se", "4a", 0.2024, 0.2122, 0.0195], ["Se", "4a", 0.2929, 0.4608, 0.029], ["Se", "4a", 0.3005, 0.4055, 0.2478], ["Se", "4a", 0.3229, 0.2586, 0.4736], ["Se", "4a", 0.3638, 0.1716, 0.2918], ["Se", "4a", 0.3907, 0.1115, 0.013], ["Se", "4a", 0.3954, 0.3221, 0.8352]], "relaxed_in": "r²SCAN+rVV10", "starting_structure": "a measured one from the Crystallography Open Database"}, "notes_on_the_results": {"notes": ["Band gap in LAK, by VASP, on the structure that r²SCAN+rVV10 gave: 1.58 eV, indirect, from Γ to a point near k = (0.89, 0, −0.56). The least direct gap is 1.69 eV, at Γ. Here k is in the reciprocal axes of the conventional cell.", "Band gap in r²SCAN+rVV10 itself, by our DFT code in the ground state: 1.41 eV, indirect, from Γ to a point near k = (0.89, 0, −0.56)."]}, "run_times": {"this_calculation": ["VASP, LAK ground state and band-edge search (34 atoms, 12 k-points): 43 min on 16 vCPUs (AMD EPYC)."]}}